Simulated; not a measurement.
{"reaction": "[Sc(C₂H₅O₇P₂)(H₂O)₄] ⇌ [Sc(C₂H₅O₇P₂)(OH)(H₂O)₃]⁻ + H⁺", "what": "Loss of a proton from Sc(III) with 1 × 1-hydroxyethane-1,1-diphosphonate, at a net charge of 0", "ligand": {"name": "1-hydroxyethane-1,1-diphosphonate", "as_a_neutral_molecule": "C₂H₈O₇P₂", "SMILES_without_its_movable_protons,_and_with_its_donors_numbered": "[O-:1]P([O-:2])(=[O:3])C(C)([O-:7])P([O-:4])([O-:5])=[O:6]"}, "about": "An equilibrium in water at 25 °C and infinite dilution, of the sort that decides what wet etches, cleans and polishes dissolve and keep in solution. A complex here has one central atom, and is given in its lowest form found, with whatever number of bound waters that has. Ions and ligands are crossed to fill series, so many of these species would really precipitate, polymerise or react further, or form too slowly to be seen, and none of that is considered.", "series": ["Loss of a proton from M(III) with 1 × 1-hydroxyethane-1,1-diphosphonate, at a net charge of 0", "Loss of a proton from Sc(III) with 1 × L, at a net charge of 0", "Loss of a proton from Sc(III) with n × 1-hydroxyethane-1,1-diphosphonate, at a net charge of +2 − 2n", "Loss of a proton from Sc(III) with 1 × 1-hydroxyethane-1,1-diphosphonate, at a net charge of q"], "method": {"solvent": "There are two models of the water, both inside a continuum. The fuller one gives each solute 12 explicit outer waters, beyond any that are bound to its centre. The other has no outer waters. The continuum has no hydrogen bonds, and hydrates small or highly charged ions too weakly, so without outer waters a reaction that neutralises charge is often too favourable by many powers of ten.", "structures": "The learned potential OrbMol-v2, with a cheap continuum and corrections from DFT, searched the number of bound waters, the donors, the protons' places, the shape and the conformation. The lowest forms were then relaxed in B3LYP-D4 by PySCF, in C-PCM water with SMD's radii, with def2-SVP on H to F, def2-TZVP on heavier atoms (less the main groups' f functions), and diffuse functions on N, chalcogens and halogens. They were ranked by their free energy in ωB97M-V, the main method, less 8 kJ/mol for each bound water, which is our estimate of its gain from outer waters. The lowest was given outer waters, as were any close second and any likely form with one or two more bound waters, which may last only among outer ones. The lowest of those was then taken, by that method and the potential's vibrations, or by DFT's own where those were in doubt. It's used in every method. The model with no outer waters uses the form from which that cluster was begun, which needn't be its own lowest. Except under its clusters, a species is described below as it is with no outer waters.", "outer_waters": "The learned potential searched about 250 arrangements of the outer waters on that form, and B3LYP-D4 relaxed the whole of the likeliest cluster in which the solute keeps its protons and ligands. Its vibrations are from one-sided differences of DFT's forces, less the potential's estimate of their anharmonic error. A solute X has the chemical potential of X(H₂O)₁₂, less that of (H₂O)₁₂ at a twelfth of the liquid's concentration. One minimum so stands for the liquid's many arrangements. Bound waters may come off as it relaxes, which leaves more than 12 outer ones, and those further ones are subtracted at water's own chemical potential. The solute's conformation isn't searched again among the waters, so it may keep an inner hydrogen bond that they would really open. A free ligand, or an ion with only water's ligands, usually has the mean of two or three independent searches. Any CCSD(T) value with outer waters is ωB97M-V's, plus what CCSD(T) changes in the reaction without them, in which each proton is for this counted as H₃O⁺ less H₂O. There is none if a species has another form among the waters.", "free_energies": "All methods share the terms for nuclear motion: a rigid rotor with B3LYP-D4's unscaled harmonic vibrations, from differences of its forces, with Grimme's free-rotor entropy for modes under about 100 cm⁻¹. Small imaginary wavenumbers, which waters' nearly free turns often give, count as real. The terms include the spin's multiplicity and the symmetry number, which for a complex and its clusters is that of its donors on the nearest ideal polyhedron, halved if it's chiral and its ligand isn't. A linear complex has the whole molecule's, if that is larger. Other forms, conformers and orbital degeneracy aren't counted. Solutes are at 1 mol/L, and water is the pure liquid.", "energies": "Final energies are single points by PySCF, in the def2-TZVPD basis with density fitting, in SMD's continuum of water at 25 °C, with SMD18's radii for Br and I and at least 2 Å for each metal. Elements past Kr have def2's scalar-relativistic core potentials, and there is no other relativity, no spin–orbit coupling and no counterpoise correction. The second continuum is C-PCM, with 1.2 times the van der Waals radii (1.32 Å for H, and at least 2.4 Å for metals) and no surface tensions. The values in a vacuum are on the same structures. There most ions with two or more negative charges don't bind their last electrons, which only the basis holds in.", "water": "With outer waters, a water molecule's chemical potential is the step from (H₂O)₁₂ to (H₂O)₁₃, by the means of about 16 searches of each. Without them, it's that of one molecule in the continuum, at 55.34 mol/L.", "protons": "With outer waters, the proton's chemical potential is calculated, as the step from (H₂O)₁₂ to H⁺(H₂O)₁₂. Without them it isn't calculated: its hydration free energy is −1112.5 kJ/mol, which Tissandier and colleagues derived from measurements (as given by Kelly, Cramer and Truhlar, J. Phys. Chem. B 111, 408).", "properties": "Charges, spins and Wiberg's bond orders are of ωB97M-V's orbitals in SMD, in intrinsic atomic orbitals that are built on the free atoms' Hartree–Fock orbitals. The frontier levels are that calculation's too, where the lowest empty one is often a diffuse state, and the dipole is about the centre of mass.", "tests": "Of 464 species that were searched again with twice the starts, 13 came out over 14 kJ/mol lower with outer waters, which is 2.5 powers of ten in a constant, and 13 as much higher. The largest fall was 25 kJ/mol. Of 925 searches of outer waters on ions that had several, 1 ended over 25 kJ/mol above their middle one, or the lower of two. Such a stray is left out, but wouldn't be noticed in a complex with a ligand, which nearly always has only one. In 189 reactions with no outer waters, ωB97M-V/def2-QZVPPD was 2.9 kJ/mol from the main method on average (4.2% of their free energies' mean size). In 189 reactions with no outer waters, ωB97M-V by Psi4 was 0.9 kJ/mol from the main method on average (1.3% of their free energies' mean size).", "runs": "The runs below include those on rival forms, whose warnings needn't apply to the forms that are used."}, "results": [{"model": "with 12 outer waters", "equation": "[Sc(C₂H₅O₇P₂)(H₂O)₄] ⇌ [Sc(C₂H₅O₇P₂)(OH)(H₂O)₃]⁻ + H⁺", "known_error": "Against 183 pKa values of complexes and oxoacids that were measured, or follow from measured constants, ωB97M-V's values with 12 outer waters were 1.6 powers of ten off on average (26% of their mean size), with a mean error of −0.3. The other methods' average misses were: PBE0-D3(BJ) 2.2, r²SCAN-D4 2.6, CCSD(T) 2.1 (on 81). Between like-charged cases that differ only in the ion or the ligand, the 1548 changes were off by 55% of their measured mean size, and 90% of the 1221 of a power of ten or more had the right sign. Within one oxidation state, the 563 changes were off by 80% of their measured mean size, and 85% of the 362 of a power of ten or more had the right sign. The check of ωB97M-V, whose marks were 2 powers of ten, 50% and 85%, was missed. For the 50 with this case's charges, the mean error was −1.0, with a standard deviation of 2.2. For the 4 with this ion, the mean error was −0.2. For the 4 with this ligand, the mean error was +0.4.", "scatter": "Independent searches of one solute's outer waters scatter by about 6 kJ/mol, which here is a standard deviation of about 1.4 in the value.", "pKa": {"ωB97M-V": 2.7, "PBE0-D3(BJ)": 1.3, "r²SCAN-D4": 1.4}, "agreement": "The 3 methods agree in sign, and span 1.4, or 52% of ωB97M-V's value. They share the structures and the model of the water, whose errors aren't in that spread."}, {"model": "with no outer waters", "equation": "[Sc(C₂H₅O₇P₂)(H₂O)₄] ⇌ [Sc(C₂H₅O₇P₂)(OH)(H₂O)₃]⁻ + H⁺", "known_error": "Against 184 pKa values of complexes and oxoacids that were measured, or follow from measured constants, ωB97M-V's values with no outer waters were 3.7 powers of ten off on average (61% of their mean size), with a mean error of −1.6. The other methods' average misses were: PBE0-D3(BJ) 3.7, r²SCAN-D4 3.6, LC-ωPBE-D3(BJ) 3.8, CCSD(T) 4.3 (on 98). Between like-charged cases that differ only in the ion or the ligand, the 1583 changes were off by 91% of their measured mean size, and 87% of the 1256 of a power of ten or more had the right sign. Within one oxidation state, the 564 changes were off by 118% of their measured mean size, and 85% of the 363 of a power of ten or more had the right sign. The check of ωB97M-V, whose marks were 2 powers of ten, 50% and 85%, was missed. For the 51 with this case's charges, the mean error was −1.4, with a standard deviation of 3.9. For the 4 with this ion, the mean error was −1.9. For the 4 with this ligand, the mean error was +0.4.", "pKa": {"ωB97M-V": 3.3, "PBE0-D3(BJ)": 5.0, "r²SCAN-D4": 4.2, "LC-ωPBE-D3(BJ)": 5.4}, "agreement": "The 4 methods agree in sign, and span 2.1, or 64% of ωB97M-V's value. They share the structures and the model of the water, whose errors aren't in that spread.", "in_another_continuum": {"ωB97M-V in C-PCM": 2.5}}], "free_energy's_parts_kJ_per_mol": {"ωB97M-V energy in a vacuum": 1306.0, "ωB97M-V SMD solvation": -120.7, "the protons' cited hydration": -1112.5, "B3LYP-D4 nuclear motion, with spin and symmetry": -53.9, "total with no outer waters": 18.9, "ωB97M-V change to the model with outer waters": -3.3, "total with 12 outer waters": 15.6}, "species": [{"species": "[Sc(C₂H₅O₇P₂)(H₂O)₄]", "spin": "singlet", "coordination_number": 7, "shape": "pentagonal bipyramidal", "opposite_each_other": ["H₂O and phosphoryl O of C₂H₅O₇P₂"], "bonds_to_the_centre": [{"donor": "phosphoryl O of C₂H₅O₇P₂", "B3LYP-D4_lengths_Å": [2.061, 2.144, 2.193], "ωB97M-V_bond_orders": [0.52, 0.45, 0.4]}, {"donor": "H₂O", "B3LYP-D4_lengths_Å": [2.196, 2.225, 2.23, 2.268], "ωB97M-V_bond_orders": [0.33, 0.32, 0.32, 0.29]}], "ωB97M-V_charges_e": {"Sc": 1.38, "C₂H₅O₇P₂": -2.1, "H₂O, on average": 0.18}, "the_ligands'_movable_protons_are_on": {"alcohol O": 1, "phosphoryl O": 1}, "most_positive_proton": {"on": "O", "ωB97M-V_charge_e": 0.442, "B3LYP-D4_bond_length_Å": 0.971}, "ωB97M-V_levels_eV": {"highest filled": -9.452, "lowest empty": 0.449}, "ωB97M-V_dipole_D": 29.94, "ωB97M-V_SMD_solvation_energy_kJ_per_mol": -394.6, "B3LYP-D4_zero_point_energy_kJ_per_mol": 511.6, "symmetry_number": 1, "searched": {"relaxations by the learned potential": 308, "constitutions ranked by DFT": 32, "forms that DFT began to relax": 9}, "other_forms": [{"form": "[Sc(C₂H₅O₇P₂)(H₂O)₆]", "spin": "singlet", "shape": "square antiprismatic", "donors": {"phosphoryl O of C₂H₅O₇P₂": 2, "H₂O": 6}, "the_ligands'_movable_protons_are_on": {"alcohol O": 1, "phosphoryl O": 1}, "free_energy_above_it_with_no_outer_waters_kJ_per_mol": {"ωB97M-V": 20.0, "PBE0-D3(BJ)": 23.9, "r²SCAN-D4": 15.0, "LC-ωPBE-D3(BJ)": 28.5}}, {"form": "[Sc(C₂H₆O₇P₂)(OH)(H₂O)₃]", "spin": "singlet", "shape": "octahedral", "donors": {"phosphoryl O of C₂H₆O₇P₂": 2, "H₂O": 3, "OH": 1}, "the_ligands'_movable_protons_are_on": {"phosphoryl O": 2, "alcohol O": 1}, "free_energy_above_it_with_no_outer_waters_kJ_per_mol": {"ωB97M-V": 8.1, "PBE0-D3(BJ)": 3.9, "r²SCAN-D4": 8.2, "LC-ωPBE-D3(BJ)": 5.1}}], "B3LYP-D4_harmonic_wavenumbers_cm⁻¹": "60i 44 60 63 74 106 125 131 141 152 163 174 185 186 194 204 214 226 229 240 243 244 250 268 282 298 304 312 328 343 348 366 372 388 399 408 412 472 488 509 518 524 540 550 563 582 636 678 787 837 918 945 954 992 1078 1087 1112 1130 1187 1216 1324 1385 1432 1443 1545 1554 1559 1571 3041 3125 3144 3532 3708 3743 3748 3752 3756 3819 3832 3833 3839", "B3LYP-D4_atoms_Å": "Sc 0.000 0.000 0.000; O 1.023 1.722 0.763; P 0.064 1.949 1.968; O -0.215 3.360 2.365; O -1.150 1.077 1.525; C 0.890 0.981 3.333; C 0.483 1.449 4.725; O 2.313 1.144 3.208; P 0.501 -0.818 3.091; O 0.698 -1.110 1.590; O -1.072 -0.942 3.407; O 1.249 -1.700 4.027; H -0.605 1.383 4.861; H 0.788 2.496 4.866; H 0.970 0.833 5.497; O -2.062 -0.834 -0.051; O 0.106 -1.931 -1.185; O -0.734 1.064 -1.775; O 1.974 0.083 -1.035; H 2.535 1.139 2.260; H -1.561 -0.322 2.820; H -2.632 -0.645 0.711; H -2.183 -1.770 -0.274; H 0.684 -2.615 -0.809; H 0.351 -1.868 -2.123; H -1.563 0.827 -2.222; H -0.138 1.419 -2.454; H 2.452 -0.719 -1.299; H 2.616 0.662 -0.592", "forms_compared_with_outer_waters": {"about": "Each is from its own search, and as DFT left it. Their free energies are by ωB97M-V and the learned potential's vibrations, and are unsure by about 10 kJ/mol. ", "forms": [{"form": "[Sc(C₂H₅O₇P₂)(H₂O)₄]", "spin": "singlet", "shape": "pentagonal bipyramidal", "donors": {"phosphoryl O of C₂H₅O₇P₂": 3, "H₂O": 4}, "the_ligands'_movable_protons_are_on": {"alcohol O": 1, "phosphoryl O": 1}, "free_energy_kJ_per_mol": 0}, {"form": "[Sc(C₂H₅O₇P₂)(H₂O)₆]", "spin": "singlet", "shape": "square antiprismatic", "donors": {"phosphoryl O of C₂H₅O₇P₂": 2, "H₂O": 6}, "the_ligands'_movable_protons_are_on": {"alcohol O": 1, "phosphoryl O": 1}, "free_energy_kJ_per_mol": 15}]}, "its_clusters_with_outer_waters": [{"hydrogen_bonds_given_to_the_outer_waters": 7, "hydrogen_bonds_taken_from_them": 8, "ωB97M-V_charge_on_them_e": 0.12, "B3LYP-D4_bonds_to_the_centre_Å": {"phosphoryl O of C₂H₅O₇P₂": [2.087, 2.2, 2.244], "H₂O": [2.166, 2.209, 2.217, 2.243]}, "ωB97M-V_chemical_potential_less_that_with_no_outer_waters_kJ_per_mol": -39.4}], "the_first_cluster's_B3LYP-D4_atoms_Å": "Sc 0.000 0.000 0.000; O 0.819 1.940 0.636; P -0.302 2.281 1.641; O -0.758 3.711 1.679; O -1.385 1.229 1.268; C 0.393 1.710 3.266; C -0.296 2.344 4.467; O 1.786 2.047 3.317; P 0.241 -0.140 3.282; O 0.633 -0.633 1.885; O -1.334 -0.409 3.493; O 0.977 -0.779 4.413; H -1.381 2.172 4.435; H -0.116 3.429 4.461; H 0.097 1.926 5.406; O -2.003 -0.997 -0.158; O 0.480 -2.102 -0.517; O -0.837 0.999 -1.784; O 1.849 0.156 -1.117; H 2.180 1.872 2.445; H -1.832 0.063 2.790; H -2.764 -0.395 -0.188; H -2.080 -1.610 -0.937; H 0.467 -2.742 0.255; H -0.124 -2.494 -1.185; H -1.781 1.301 -1.685; H -0.358 1.806 -2.116; H 1.950 -0.367 -1.959; H 2.197 1.066 -1.286; O 1.979 -1.252 -3.401; H 2.560 -0.859 -4.069; H 1.061 -1.098 -3.731; O -3.432 4.067 2.460; H -2.479 3.994 2.233; H -3.814 3.261 2.060; O -2.213 -2.794 2.059; H -1.983 -2.187 2.786; H -2.214 -2.203 1.277; O -3.275 2.071 -1.472; H -3.715 1.848 -0.613; H -3.958 2.013 -2.156; O 1.892 -3.282 3.705; H 1.616 -2.377 3.990; H 2.827 -3.195 3.468; O 0.209 3.357 -2.569; H 0.030 3.640 -3.478; H -0.440 3.848 -1.994; O 2.568 2.814 -1.211; H 2.052 2.720 -0.379; H 1.878 3.125 -1.837; O -0.684 -0.774 -3.892; H -1.060 -0.425 -4.714; H -0.797 -0.067 -3.212; O 0.300 -3.854 1.486; H 0.884 -3.648 2.254; H -0.602 -3.574 1.771; O -1.678 4.364 -0.908; H -1.360 4.195 0.008; H -2.320 3.644 -1.084; O -4.004 1.611 1.091; H -4.493 0.843 1.423; H -3.042 1.415 1.247; O -1.644 -2.654 -2.213; H -2.147 -3.416 -2.534; H -1.415 -2.097 -2.996"}, {"species": "[Sc(C₂H₅O₇P₂)(OH)(H₂O)₃]⁻", "spin": "singlet", "coordination_number": 6, "shape": "distorted octahedral", "opposite_each_other": ["H₂O and OH", "H₂O and phosphoryl O of C₂H₅O₇P₂", "H₂O and phosphoryl O of C₂H₅O₇P₂"], "bonds_to_the_centre": [{"donor": "phosphoryl O of C₂H₅O₇P₂", "B3LYP-D4_lengths_Å": [2.039, 2.065], "ωB97M-V_bond_orders": [0.56, 0.51]}, {"donor": "OH", "B3LYP-D4_lengths_Å": [1.955], "ωB97M-V_bond_orders": [0.81]}, {"donor": "H₂O", "B3LYP-D4_lengths_Å": [2.223, 2.248, 2.274], "ωB97M-V_bond_orders": [0.31, 0.28, 0.27]}], "ωB97M-V_charges_e": {"Sc": 1.32, "C₂H₅O₇P₂": -2.21, "H₂O, on average": 0.14, "OH": -0.52}, "the_ligands'_movable_protons_are_on": {"alcohol O": 1, "phosphoryl O": 1}, "most_positive_proton": {"on": "O", "ωB97M-V_charge_e": 0.438, "B3LYP-D4_bond_length_Å": 0.97}, "ωB97M-V_levels_eV": {"highest filled": -9.463, "lowest empty": 0.536}, "ωB97M-V_dipole_D": 24.06, "ωB97M-V_SMD_solvation_energy_kJ_per_mol": -515.3, "B3LYP-D4_zero_point_energy_kJ_per_mol": 476.0, "symmetry_number": 1, "searched": {"relaxations by the learned potential": 308, "constitutions ranked by DFT": 32, "forms that DFT began to relax": 9}, "other_forms": [{"form": "[Sc(C₂H₄O₇P₂)(H₂O)₄]⁻", "spin": "singlet", "shape": "octahedral", "donors": {"phosphoryl O of C₂H₄O₇P₂": 2, "H₂O": 4}, "the_ligands'_movable_protons_are_on": {"alcohol O": 1}, "free_energy_above_it_with_no_outer_waters_kJ_per_mol": {"ωB97M-V": 14.8, "PBE0-D3(BJ)": 11.5, "r²SCAN-D4": 11.7, "LC-ωPBE-D3(BJ)": 12.9}}, {"form": "[Sc(C₂H₅O₇P₂)(OH)(H₂O)₂]⁻", "spin": "singlet", "shape": "octahedral", "donors": {"phosphoryl O of C₂H₅O₇P₂": 3, "OH": 1, "H₂O": 2}, "the_ligands'_movable_protons_are_on": {"phosphoryl O": 1, "alcohol O": 1}, "free_energy_above_it_with_no_outer_waters_kJ_per_mol": {"ωB97M-V": 10.2, "PBE0-D3(BJ)": 12.0, "r²SCAN-D4": 14.3, "LC-ωPBE-D3(BJ)": 8.4}}], "B3LYP-D4_harmonic_wavenumbers_cm⁻¹": "27 55 64 67 80 102 112 126 136 142 147 171 185 187 202 211 220 222 231 235 250 256 271 285 291 300 304 308 324 332 341 355 372 409 418 461 485 488 492 526 535 552 565 572 644 766 788 842 913 918 941 986 1020 1083 1098 1129 1136 1164 1246 1308 1379 1436 1442 1558 1564 1607 3035 3118 3125 3140 3190 3752 3754 3758 3808 3827 3839 3844", "B3LYP-D4_atoms_Å": "Sc 0.000 0.000 0.000; O 1.150 1.645 0.362; P 1.804 2.646 -0.636; O 2.571 3.734 0.063; O 0.744 3.120 -1.646; C 2.981 1.594 -1.631; C 3.894 2.466 -2.497; O 3.746 0.826 -0.687; P 2.010 0.416 -2.676; O 2.881 -0.451 -3.523; O 1.058 -0.343 -1.740; O 1.138 1.377 -3.619; H 4.575 1.835 -3.090; H 4.496 3.123 -1.854; H 3.313 3.091 -3.189; O -1.303 1.526 -1.070; O 0.816 -1.286 1.225; O -1.496 -1.445 -0.853; O -1.527 0.423 1.560; H 4.467 0.381 -1.160; H 0.814 2.145 -3.064; H -0.663 2.235 -1.369; H -1.762 1.220 -1.866; H 0.416 -1.960 1.790; H -2.424 -1.379 -0.573; H -1.517 -1.546 -1.819; H -1.705 -0.208 2.275; H -2.369 0.860 1.356", "forms_compared_with_outer_waters": {"about": "Each is from its own search, and as DFT left it. Their free energies are by ωB97M-V and the learned potential's vibrations, and are unsure by about 10 kJ/mol. ", "forms": [{"form": "[Sc(C₂H₅O₇P₂)(OH)(H₂O)₃]⁻", "spin": "singlet", "shape": "octahedral", "donors": {"phosphoryl O of C₂H₅O₇P₂": 2, "H₂O": 3, "OH": 1}, "the_ligands'_movable_protons_are_on": {"alcohol O": 1, "phosphoryl O": 1}, "free_energy_kJ_per_mol": 0}, {"form": "[Sc(C₂H₅O₇P₂)(OH)(H₂O)₄]⁻", "spin": "singlet", "shape": "capped trigonal prismatic", "donors": {"phosphoryl O of C₂H₅O₇P₂": 2, "H₂O": 4, "OH": 1}, "the_ligands'_movable_protons_are_on": {"alcohol O": 1, "phosphoryl O": 1}, "free_energy_kJ_per_mol": 28}]}, "its_clusters_with_outer_waters": [{"hydrogen_bonds_given_to_the_outer_waters": 6, "hydrogen_bonds_taken_from_them": 10, "ωB97M-V_charge_on_them_e": -0.16, "B3LYP-D4_bonds_to_the_centre_Å": {"phosphoryl O of C₂H₅O₇P₂": [2.041, 2.077], "OH": [2.021], "H₂O": [2.178, 2.206, 2.255]}, "ωB97M-V_chemical_potential_less_that_with_no_outer_waters_kJ_per_mol": -49.7}], "the_first_cluster's_B3LYP-D4_atoms_Å": "Sc 0.000 0.000 0.000; O 1.159 1.590 0.542; P 1.870 2.688 -0.284; O 2.677 3.608 0.609; O 0.856 3.377 -1.208; C 3.047 1.806 -1.432; C 3.892 2.819 -2.213; O 3.881 0.962 -0.632; P 2.039 0.759 -2.576; O 2.868 0.011 -3.583; O 1.149 -0.140 -1.724; O 1.141 1.831 -3.363; H 4.558 2.299 -2.918; H 4.509 3.396 -1.510; H 3.263 3.517 -2.782; O -1.276 1.513 -1.079; O 0.897 -1.327 1.233; O -1.300 -1.503 -0.893; O -1.500 0.420 1.561; H 4.510 0.466 -1.211; H 0.868 2.554 -2.725; H -0.716 2.317 -1.156; H -1.467 1.244 -2.017; H 0.912 -2.268 1.009; H -2.247 -1.433 -0.620; H -1.254 -1.684 -1.868; H -1.218 0.049 2.436; H -1.747 1.384 1.701; O -0.835 4.806 0.491; H -0.305 4.337 -0.195; H -0.144 5.145 1.107; O 3.501 2.185 2.859; H 3.197 2.719 2.088; H 3.409 1.252 2.553; O 1.348 5.440 2.095; H 1.885 4.793 1.566; H 1.751 6.304 1.921; O -2.172 2.952 1.946; H -1.686 3.619 1.387; H -3.109 3.083 1.739; O 3.406 -0.380 1.748; H 2.500 -0.762 1.626; H 3.579 0.056 0.885; O 1.547 -2.278 -4.364; H 1.963 -3.024 -3.906; H 2.071 -1.486 -4.088; O 5.332 -0.496 -2.482; H 4.503 -0.453 -3.014; H 5.415 -1.425 -2.217; O -3.649 -0.903 0.321; H -4.052 -1.592 0.870; H -3.036 -0.420 0.920; O -0.249 -0.843 3.609; H -0.698 -1.631 3.948; H 0.256 -1.149 2.804; O -1.019 -1.893 -3.546; H -1.570 -2.539 -4.012; H -0.083 -2.066 -3.838; O -1.545 0.823 -3.693; H -1.415 -0.153 -3.710; H -0.650 1.180 -3.850; O 6.206 2.637 2.935; H 6.444 2.682 3.873; H 5.228 2.472 2.932"}], "run_times": ["a search by a learned potential (OrbMol-v2, with a cheap continuum), with single points and forces by B3LYP-D4 in C-PCM water in PySCF, 2 runs (37 to 38 atoms): 1,162 to 1,163 s each on 16 vCPUs (AMD EPYC, Intel Xeon).", "relaxation of the likeliest forms by B3LYP-D4 in C-PCM water, in PySCF, 2 runs (34 to 35 atoms): 1,397 to 2,114 s each on 16 vCPUs (AMD EPYC, Intel Xeon).", "a search by a learned potential (OrbMol-v2, with a cheap continuum), with single points by B3LYP-D4 in C-PCM water in PySCF (3 atoms): 18 s on 8 vCPUs (AMD EPYC).", "relaxation of the likeliest forms by B3LYP-D4 in C-PCM water, in PySCF (3 atoms): 17 s on 4 vCPUs (AMD EPYC).", "vibrations by B3LYP-D4 in C-PCM water, in PySCF (3 atoms): 5 s on 4 vCPUs (AMD EPYC).", "def2-TZVPD single points in PySCF, in four functionals in SMD water, and in ωB97M-V also in C-PCM and a vacuum (3 atoms): 11 s on 4 vCPUs (AMD EPYC).", "def2-TZVPD single points in PySCF, in four functionals in SMD water, and in ωB97M-V also in C-PCM and a vacuum, 2 runs (34 to 35 atoms): 940 to 1,210 s each on 16 vCPUs (AMD EPYC).", "def2-TZVPD single points in PySCF, in four functionals in SMD water, and in ωB97M-V also in C-PCM and a vacuum, 6 runs (25 to 32 atoms): 840 to 1,604 s each on 8 vCPUs (AMD EPYC).", "vibrations by B3LYP-D4 in C-PCM water, in PySCF, 5 runs (28 to 35 atoms): 1,181 to 2,212 s each on 32 vCPUs (AMD EPYC, Intel Xeon).", "a search of outer waters by a learned potential (OrbMol-v2, with a cheap continuum), 4 runs (64 to 71 atoms): 1,497 to 1,977 s each on 32 vCPUs (AMD EPYC).", "relaxation with outer waters by B3LYP-D4 in C-PCM water, in PySCF, 4 runs (64 to 71 atoms): 1,471 to 3,216 s each on 32 vCPUs (AMD EPYC).", "def2-TZVPD single points in PySCF, in three functionals in SMD water, 4 runs (64 to 71 atoms): 962 to 1,255 s each on 60 vCPUs (AMD EPYC, Intel Xeon).", "vibrations with outer waters by B3LYP-D4 in C-PCM water, in PySCF, 10 runs (64 to 65 atoms): 2,494 to 6,252 s each on 32 vCPUs (AMD EPYC, Intel Xeon).", "vibrations by B3LYP-D4 in C-PCM water, in PySCF (25 atoms): 1,192 s on 16 vCPUs (Intel Xeon).", "a search for forms with more bound waters by a learned potential (OrbMol-v2, with a cheap continuum), with single points by B3LYP-D4 in C-PCM water in PySCF (34 atoms): 235 s on 8 vCPUs (Intel Xeon)."]}